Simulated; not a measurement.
{"material": "Ga(010) on SrO-ended SrTiO₃(001) (cubic perovskite structure)", "family": "metal films on oxides and halides", "design": {"metal": "Ga(010)", "substrate": "SrTiO3(001):SrO"}, "interface": "Ga(010) on SrO-ended SrTiO₃(001) (cubic perovskite structure)", "metal_structure": "α-gallium", "model": "A clean film on a clean face, at 0 K. It is strained to a common cell with at least six of its atoms to a layer, and never to a smaller one or a multiple of that, even where the two lattices match, so it usually meets the face at many different sites. The work of adhesion is the work to part them, or twice the metal's surface energy if that is less. The contact angle follows from it by the Young–Dupré equation.", "method": "r²SCAN+rVV10 with PAW at 450 eV, in the DFT code. The learned potential PET-MAD searched for the face's reconstruction and the film's placing, and DFT relaxed the lowest that it found, with the ceramic's lower half held and the film's outer layers rigid. There is no dipole correction. Each material's crystal and surface energy, and an insulator's band edges, were calculated once beforehand, and aren't among this design's timed runs.", "check_against_measurements": {"summary": "The work of adhesion was compared with published wetting, mostly read at second hand (Harding 1970, Ogino 1973, Li 1992, Gladkikh 2015, and others). Nearly all is of liquid drops, whose works were divided by 0.78, the median ratio of the liquids' measured tensions to the calculated surface energies. On 46 pairs, changes were 0.73 J/m² off, against 0.84 for predicting none, but changes of substrate alone were no better than predicting none, and Fe, Co and Ni on silica came out about 1 J/m² too low. So the least change is supported only for a change of metal. A single contact angle, fitted to all pairs, does better, at 0.60. Pairs that reacted in the laboratory were left out, though some are allowed here, such as Ti on MgO. The angle was not scored, and the height and the barrier are unchecked. Three pairs that were found later, on Y₂O₃ and BaTiO₃, were missed by 0.4 to 0.6 J/m², and leave those figures nearly as they are. Only 16 of the listed crystals were compared, so the rest are unchecked, as are films of Sb, Bi and compounds.", "properties": {"work of adhesion": {"bar": "missed, with an error in a change of 0.73 J/m² where at most 0.45 was allowed, and 73% of signs right where 80% were needed", "least_change_taken_as_resolved": "0.8 J/m²"}}, "failed": {"a work of adhesion's change between two substrates": "an error in a change of 0.68 J/m², against a bar of 0.45 and 0.60 for predicting no change"}}, "known_limit": "The work to part is the strained film's, while the metal's surface energy is the unstrained one. The contact angle, the cap on the work of adhesion and any interface energy therefore mix the two, and may be biased where the strain changes the film's area by over 5%, as it does in this cell. The size of that bias wasn't calculated.", "warnings": ["A barrier below about 1 eV may be no barrier at all, since r²SCAN's Fermi level stops near its own conduction edge, which lies up to 0.8 eV below HSE06's.", "There is no Hubbard U, and no spin unless the metal is a magnet, so electrons that pass to the oxide's cations are poorly described."], "caution": "Some of these results are doubtful; see the notes after them.", "work_of_adhesion_J_per_m2": 0.82, "work_to_part_J_per_m2": 0.82, "work_to_part_before_sides_relax_J_per_m2": 1.17, "work_to_part_by_PET_MAD_J_per_m2": 0.62, "given_back_as_sides_relax_J_per_m2": {"film": 0.1, "ceramic": 0.25}, "contact_angle_degrees": 112, "metal_surface_energy_J_per_m2": 1.32, "ceramic_surface_energy_mean_of_both_faces_J_per_m2": 1.43, "first_layer_above_highest_ceramic_atom_angstrom": 2.54, "first_layer_to_nearest_ceramic_atom": {"Ga–Sr": {"least_angstrom": 3.15, "mean_angstrom": 3.56, "film_atoms": 8, "film_atoms_near_the_least": 3, "near_means_within_angstrom": 0.35}, "Ga–O": {"least_angstrom": 1.9, "mean_angstrom": 3.17, "film_atoms": 8, "film_atoms_near_the_least": 2, "near_means_within_angstrom": 0.35}, "Ga–Ti": {"least_angstrom": 3.85, "mean_angstrom": 5.03, "film_atoms": 8, "film_atoms_near_the_least": 2, "near_means_within_angstrom": 0.35}}, "in_the_top_angstrom_of_a_cell_of_the_bare_face": "1 O and 1 Sr", "area_angstrom2": 75.9, "film_principal_strains": [-0.0232, -0.0298], "angle_as_laid_between_film_shortest_in_plane_bond_and_face_shortest_repeat_degrees": 6.9, "k_mesh": [3, 3, 1], "electron_barrier_with_HSE06_edges_eV": 0.64, "ceramic_HSE06_gap_on_its_mesh_eV": 3.36, "barrier_range_over_the_middle_atoms_eV": 0.72, "barrier_definition": "The bulk's HSE06 conduction edge, lined up on the electrostatic potential at the slab's middle atoms, less the slab's r²SCAN+rVV10 Fermi level. The range is the span of those atoms' line-ups. That span is between single sites of a thin, relaxed slab, and isn't the mean's error. In 173 test designs the innermost atoms alone moved the mean by at most about 0.25 eV.", "bulk_HSE06_and_r2SCAN_edges_seconds_on_16_CPUs": 19, "crystals": ["Ga is indexed in Cmce, with a = 4.461 Å, b = 7.564 Å, c = 4.491 Å, as DFT relaxed it."], "structure_relaxed_by_PET_MAD": {"cell_angstrom": [[3.897, 7.794, 0.0], [-7.794, 3.897, 0.0], [0.0, 0.0, 33.133]], "elements": ["Sr", "Sr", "Sr", "Sr", "Sr", "O", "O", "O", "O", "O", "Ti", "Ti", "Ti", "Ti", "Ti", "O", "O", "O", "O", "O", "O", "O", "O", "O", "O", "Sr", "Sr", "Sr", "Sr", "Sr", "O", "O", "O", "O", "O", "Ti", "Ti", "Ti", "Ti", "Ti", "O", "O", "O", "O", "O", "O", "O", "O", "O", "O", "Sr", "Sr", "Sr", "Sr", "Sr", "O", "O", "O", "O", "O", "Ti", "Ti", "Ti", "Ti", "Ti", "O", "O", "O", "O", "O", "O", "O", "O", "O", "O", "Ga", "Ga", "Ga", "Ga", "Ga", "Ga", "Ga", "Ga", "Ga", "Ga", "Ga", "Ga", "Ga", "Ga", "Ga", "Ga", "Ga", "Ga", "Ga", "Ga", "Ga", "Ga", "Ga", "Ga", "Ga", "Ga", "Ga", "Ga", "Ga", "Ga", "Ga", "Ga", "Ga", "Ga", "Ga", "Ga", "Ga", "Ga", "Ga", "Ga", "Ga", "Ga", "Ga", "Ga", "Ga", "Ga", "Ga", "Ga"], "positions_angstrom": [[-3.929, 3.878, 15.216], [-4.018, 7.828, 15.134], [-3.872, 11.697, 15.248], [-0.001, 3.882, 15.181], [0.157, 7.774, 15.086], [-1.894, 1.945, 15.204], [-1.96, 5.745, 15.368], [-2.019, 9.886, 15.725], [-5.878, 5.876, 15.209], [1.933, 5.849, 15.22], [-1.923, 1.961, 13.378], [-1.962, 5.844, 13.316], [-1.949, 9.729, 13.244], [-5.856, 5.833, 13.384], [1.949, 5.844, 13.362], [-0.036, 9.746, 13.418], [-3.885, 5.854, 13.338], [-3.864, 9.745, 13.385], [0.002, 1.954, 13.245], [-0.014, 5.866, 13.317], [-1.953, 3.922, 13.309], [-1.952, 7.819, 13.513], [-5.844, 3.861, 13.394], [-5.844, 7.8, 13.27], [1.956, 7.799, 13.268], [-3.879, 3.912, 11.314], [-3.956, 7.771, 11.296], [-0.031, 0.036, 11.316], [0.018, 3.88, 11.316], [0.057, 7.777, 11.292], [-1.995, 1.961, 11.327], [-1.961, 5.903, 11.386], [-1.94, 9.707, 11.402], [-5.822, 5.812, 11.327], [1.97, 5.847, 11.33], [-1.949, 1.949, 9.406], [-1.949, 5.846, 9.406], [-1.949, 9.743, 9.406], [-5.846, 5.846, 9.406], [1.948, 5.846, 9.406], [-3.897, 1.949, 9.406], [-3.897, 5.846, 9.406], [-3.897, 9.743, 9.406], [0.0, 1.949, 9.406], [0.0, 5.846, 9.406], [-1.949, 3.897, 9.406], [-1.949, 7.794, 9.406], [-5.846, 3.897, 9.406], [1.948, 3.897, 9.406], [1.948, 7.794, 9.406], [-3.884, 3.912, 7.338], [-3.884, 7.809, 7.338], [-7.781, 3.912, 7.338], [0.014, 3.912, 7.338], [0.014, 7.809, 7.338], [-1.96, 1.939, 7.431], [-1.96, 5.836, 7.431], [-1.96, 9.734, 7.431], [-5.857, 5.836, 7.431], [1.937, 5.836, 7.431], [-1.901, 1.997, 5.595], [-1.901, 5.894, 5.595], [-1.901, 9.791, 5.595], [-5.798, 5.894, 5.595], [1.996, 5.894, 5.595], [-0.046, 9.705, 5.501], [-3.943, 5.808, 5.501], [-3.943, 9.705, 5.501], [-0.046, 1.911, 5.501], [-0.046, 5.808, 5.501], [-1.991, 3.857, 5.5], [-1.991, 7.754, 5.5], [-5.888, 3.857, 5.5], [1.906, 3.857, 5.5], [1.906, 7.754, 5.5], [-4.056, 13.871, 18.15], [-8.036, 15.552, 19.049], [-5.612, 9.795, 18.476], [-9.754, 10.245, 17.182], [-6.894, 13.187, 18.244], [-9.52, 12.897, 17.355], [-4.19, 16.699, 18.563], [-8.267, 18.001, 18.295], [-2.397, 12.731, 20.002], [-5.714, 14.966, 20.009], [-3.749, 8.414, 19.846], [-7.701, 11.171, 20.022], [-4.951, 11.918, 19.862], [-9.175, 13.376, 19.927], [-2.412, 15.365, 20.02], [-6.253, 17.613, 20.075], [-5.114, 11.912, 22.427], [-9.012, 13.861, 22.427], [-3.166, 15.809, 22.427], [-7.063, 17.758, 22.427], [-5.426, 14.504, 22.427], [-9.323, 16.452, 22.427], [-7.375, 10.607, 22.427], [-11.272, 12.555, 22.427], [-3.166, 10.938, 23.852], [-7.063, 12.886, 23.852], [-1.217, 14.835, 23.852], [-5.114, 16.784, 23.852], [-3.478, 13.529, 23.852], [-7.375, 15.478, 23.852], [-5.426, 9.632, 23.852], [-9.323, 11.581, 23.852], [-4.14, 13.861, 26.208], [-8.037, 15.809, 26.208], [-6.089, 9.964, 26.208], [-9.986, 11.912, 26.208], [-6.4, 12.555, 26.208], [-10.297, 14.504, 26.208], [-4.452, 16.452, 26.208], [-8.349, 18.401, 26.208], [-2.192, 12.886, 27.633], [-6.089, 14.835, 27.633], [-4.14, 8.989, 27.633], [-8.037, 10.938, 27.633], [-4.452, 11.581, 27.633], [-8.349, 13.529, 27.633], [-2.503, 15.478, 27.633], [-6.4, 17.426, 27.633]]}, "structure_relaxed_by_DFT": {"cell_angstrom": [[3.897, 7.794, 0.0], [-7.794, 3.897, 0.0], [0.0, 0.0, 33.133]], "elements": ["Sr", "Sr", "Sr", "Sr", "Sr", "O", "O", "O", "O", "O", "Ti", "Ti", "Ti", "Ti", "Ti", "O", "O", "O", "O", "O", "O", "O", "O", "O", "O", "Sr", "Sr", "Sr", "Sr", "Sr", "O", "O", "O", "O", "O", "Ti", "Ti", "Ti", "Ti", "Ti", "O", "O", "O", "O", "O", "O", "O", "O", "O", "O", "Sr", "Sr", "Sr", "Sr", "Sr", "O", "O", "O", "O", "O", "Ti", "Ti", "Ti", "Ti", "Ti", "O", "O", "O", "O", "O", "O", "O", "O", "O", "O", "Ga", "Ga", "Ga", "Ga", "Ga", "Ga", "Ga", "Ga", "Ga", "Ga", "Ga", "Ga", "Ga", "Ga", "Ga", "Ga", "Ga", "Ga", "Ga", "Ga", "Ga", "Ga", "Ga", "Ga", "Ga", "Ga", "Ga", "Ga", "Ga", "Ga", "Ga", "Ga", "Ga", "Ga", "Ga", "Ga", "Ga", "Ga", "Ga", "Ga", "Ga", "Ga", "Ga", "Ga", "Ga", "Ga", "Ga", "Ga"], "positions_angstrom": [[-3.917, 3.867, 15.193], [-4.027, 7.816, 15.104], [-3.879, 11.708, 15.22], [0.004, 3.876, 15.144], [0.167, 7.754, 15.065], [-1.89, 1.938, 15.181], [-1.953, 5.688, 15.31], [-2.036, 9.841, 15.599], [-5.873, 5.861, 15.185], [1.954, 5.852, 15.193], [-1.922, 1.954, 13.353], [-1.956, 5.837, 13.298], [-1.946, 9.723, 13.264], [-5.854, 5.827, 13.36], [1.959, 5.84, 13.337], [-0.03, 9.728, 13.391], [-3.885, 5.845, 13.302], [-3.872, 9.728, 13.33], [0.004, 1.942, 13.217], [-0.011, 5.854, 13.29], [-1.952, 3.908, 13.259], [-1.95, 7.798, 13.492], [-5.843, 3.851, 13.363], [-5.848, 7.789, 13.243], [1.96, 7.791, 13.237], [-3.883, 3.905, 11.308], [-3.946, 7.771, 11.294], [-0.025, 0.026, 11.311], [0.016, 3.88, 11.31], [0.05, 7.78, 11.291], [-1.998, 1.956, 11.308], [-1.956, 5.905, 11.361], [-1.933, 9.696, 11.393], [-5.819, 5.804, 11.309], [1.963, 5.843, 11.311], [-1.949, 1.949, 9.406], [-1.949, 5.846, 9.406], [-1.949, 9.743, 9.406], [-5.846, 5.846, 9.406], [1.948, 5.846, 9.406], [-3.897, 1.949, 9.406], [-3.897, 5.846, 9.406], [-3.897, 9.743, 9.406], [0.0, 1.949, 9.406], [0.0, 5.846, 9.406], [-1.949, 3.897, 9.406], [-1.949, 7.794, 9.406], [-5.846, 3.897, 9.406], [1.948, 3.897, 9.406], [1.948, 7.794, 9.406], [-3.884, 3.912, 7.338], [-3.884, 7.809, 7.338], [-7.781, 3.912, 7.338], [0.014, 3.912, 7.338], [0.014, 7.809, 7.338], [-1.96, 1.939, 7.431], [-1.96, 5.836, 7.431], [-1.96, 9.734, 7.431], [-5.857, 5.836, 7.431], [1.937, 5.836, 7.431], [-1.901, 1.997, 5.595], [-1.901, 5.894, 5.595], [-1.901, 9.791, 5.595], [-5.798, 5.894, 5.595], [1.996, 5.894, 5.595], [-0.046, 9.705, 5.501], [-3.943, 5.808, 5.501], [-3.943, 9.705, 5.501], [-0.046, 1.911, 5.501], [-0.046, 5.808, 5.501], [-1.991, 3.857, 5.5], [-1.991, 7.754, 5.5], [-5.888, 3.857, 5.5], [1.906, 3.857, 5.5], [1.906, 7.754, 5.5], [-3.857, 13.952, 18.074], [-8.034, 15.479, 19.09], [-5.659, 9.878, 18.588], [-9.808, 10.19, 17.124], [-6.996, 13.154, 18.21], [-9.519, 12.872, 17.266], [-4.17, 16.711, 18.505], [-8.286, 17.906, 18.228], [-2.393, 12.691, 19.962], [-5.637, 14.92, 19.929], [-3.803, 8.351, 19.73], [-7.741, 11.19, 19.979], [-4.984, 12.116, 19.804], [-9.274, 13.31, 19.911], [-2.37, 15.338, 20.022], [-6.249, 17.59, 20.026], [-5.123, 11.937, 22.379], [-9.02, 13.886, 22.379], [-3.175, 15.834, 22.379], [-7.072, 17.783, 22.379], [-5.435, 14.529, 22.379], [-9.332, 16.477, 22.379], [-7.384, 10.632, 22.379], [-11.28, 12.58, 22.379], [-3.175, 10.963, 23.804], [-7.072, 12.912, 23.804], [-1.226, 14.86, 23.804], [-5.123, 16.808, 23.804], [-3.486, 13.554, 23.804], [-7.384, 15.503, 23.804], [-5.435, 9.657, 23.804], [-9.332, 11.606, 23.804], [-4.149, 13.886, 26.161], [-8.046, 15.834, 26.161], [-6.098, 9.989, 26.161], [-9.995, 11.937, 26.161], [-6.409, 12.58, 26.161], [-10.306, 14.529, 26.161], [-4.461, 16.477, 26.161], [-8.358, 18.426, 26.161], [-2.2, 12.911, 27.586], [-6.098, 14.86, 27.586], [-4.149, 9.014, 27.586], [-8.046, 10.963, 27.586], [-4.461, 11.606, 27.586], [-8.358, 13.554, 27.586], [-2.512, 15.503, 27.586], [-6.409, 17.452, 27.586]]}, "notes_on_the_results": {"warnings": ["The first layer's atoms have moved sideways against one another by 0.9 Å in rms, so that layer has turned or rearranged under the rest of the film, and the results are for that structure. In PET-MAD this placing takes 0.62 J/m² to part, against a median of 0.56 for all 16.", "The ceramic's top, from which the height is taken, is at its highest O, and 0.35 Å above the bare face's. Of the atoms in its outer 1 Å, 1 of 5 O has risen by 0.35 Å and 3 of 5 Sr have risen by 0.11 to 0.19 Å. The rest have kept their heights within 0.1 Å.", "In every placing that PET-MAD tried, some atom left its layer, so this interface is not abrupt.", "Ga(010) is a costly face of α-Ga (1.32 J/m², against 0.75 for (100) by the same method), so it overstates how strongly gallium can hold."]}, "run_times": ["search of a film's placings with PET-MAD (123 atoms): 170 s on 16 vCPUs (AMD EPYC).", "r²SCAN+rVV10 relaxation of a slab, 5 runs (48 to 123 atoms): 95 to 598 s each on 16 vCPUs (AMD EPYC, Intel Xeon).", "r²SCAN+rVV10 levels of a slab (123 atoms): 111 s on 16 vCPUs (AMD EPYC)."]}